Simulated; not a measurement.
{"formula": "Ba4AlSn3", "space_group": "Pmm2", "property": "electric field gradients and quadrupole couplings", "method": {"name": "r²SCAN", "program": "dft", "known_error": "These runs use the DFT code's usual PAW data, as the ground state did."}, "notes": ["The gradients are for atoms at rest. Vzz is the tensor's principal value of largest size. A coupling is the size of eQVzz/h, for the isotope's tabulated quadrupole moment Q (Stone, IAEA, INDC(NDS)-0833, 2021). A site's number counts its element's sites in the structure's order.", "Spin–orbit coupling is left out, which can move the gradients at and beside Sn. In our tests it moved some heavy elements' by next to nothing, and Bi's in Bi₂Se₃ by over half.", "The gradients are those of the magnetic state, whose order, uneven filling of the orbitals or slight distortion can give a site a gradient or an asymmetry that the structure's symmetry forbids. Where it makes a site's atoms differ, the largest is given. An NQR line leaves out the hyperfine field of that order, which would split it."], "caution": "Some of these results are doubtful; see the notes after them.", "structure": {"cell": {"a": 4.671, "b": 5.317, "c": 12.749}, "sites": [["Ba", "1a", 0, 0, 0], ["Ba", "1b", 0, 0.5, 0.4981], ["Ba", "1c", 0.5, 0, 0.2725], ["Ba", "1d", 0.5, 0.5, 0.7721], ["Al", "1a", 0, 0, 0.6997], ["Sn", "1b", 0, 0.5, 0.2077], ["Sn", "1c", 0.5, 0, 0.569], ["Sn", "1d", 0.5, 0.5, 0.065]], "relaxed_in": "r²SCAN", "starting_structure": "a calculated one from the Alexandria database"}, "values": {"sites": {"Ba1": {"Vzz_1e21_V_per_m2": -2.33, "asymmetry": 0.05, "isotope": "137Ba", "quadrupole_coupling_size_MHz": 13.3, "highest_NQR_line_MHz": 6.64}, "Ba2": {"Vzz_1e21_V_per_m2": 4.42, "asymmetry": 0.41, "isotope": "137Ba", "quadrupole_coupling_size_MHz": 25.2, "highest_NQR_line_MHz": 13.0}, "Ba3": {"Vzz_1e21_V_per_m2": -2.53, "asymmetry": 0.03, "isotope": "137Ba", "quadrupole_coupling_size_MHz": 14.4, "highest_NQR_line_MHz": 7.21}, "Ba4": {"Vzz_1e21_V_per_m2": -1.44, "asymmetry": 0.64, "isotope": "137Ba", "quadrupole_coupling_size_MHz": 8.21, "highest_NQR_line_MHz": 4.38}, "Al": {"Vzz_1e21_V_per_m2": -1.06, "asymmetry": 0.28, "Vzz_axis": "along c", "isotope": "27Al", "quadrupole_coupling_size_MHz": 3.77, "highest_NQR_line_MHz": 1.11}, "Sn1": {"Vzz_1e21_V_per_m2": -20.1, "asymmetry": 0.65}, "Sn2": {"Vzz_1e21_V_per_m2": 7.18, "asymmetry": 0.96}, "Sn3": {"Vzz_1e21_V_per_m2": -20.5, "asymmetry": 0.63}}}, "ground_state": {"method": "r²SCAN", "program": "dft", "energy_above_hull_meV_per_atom": 42, "magnetic_order": "ferromagnetic", "kind_of_order_is_decided_in_this_method": false}, "notes_on_the_results": {"notes": ["At Ba1, Ba2, Ba3, Ba4, Sn1, Sn2 and Sn3, a coarser mesh of k-points may change the gradient by up to a quarter, or by 0.04 × 10²¹ V/m² where it is small.", "Where the asymmetry is near 1, Vzz's sign and axis say little.", "The remaining notes are on the crystal's structure and ground state.", "The magnetic order is undecided, since no order with opposed spins was tried. DFT often gives a metal weak moments that the real one lacks, so this one's may not be real."]}, "run_times": {"this_property": ["r²SCAN single point with electric field gradients (8 atoms, 1,300 k-points, spin-polarised): 3.0 min on 16 vCPUs (Intel Xeon).", "r²SCAN single point with electric field gradients on a coarser k-mesh as a check (8 atoms, 616 k-points, spin-polarised): 3.1 min on 4 vCPUs (Intel Xeon).", "Together these used 60 vCPU-minutes."]}}